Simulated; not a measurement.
{"material": "amorphous Si₀.₆Tb₀.₄O₁.₈ on monolayer WS₂", "family": "amorphous insulators on monolayer channels", "design": {"channel": "WS2", "host": "Si", "guest": "Tb", "share": 0.4, "nitrogen": 0}, "what": "one periodic stack of amorphous Si₀.₆Tb₀.₄O₁.₈ and monolayer WS₂, with two interfaces", "formula": "Tb16W12H8O76S24Si24", "method": "A stack is periodic, with one perfect trigonal prismatic sheet of 12 formula units between the two faces of a film of the insulator. The film was melted and quenched alone by the learned potential PET-MAD, with every mass set to 25 u, and four hydrogens on each face, which extra anions balance (two H₂O in an oxide). Restraints kept it within 21 Å, the anions apart, and each hydrogen on an anion near its face. That potential, with D3's dispersion, laid the sheet on the film and set the stack's height. Then r²SCAN+rVV10 relaxed its atoms for up to about eight steps at Γ, and r²SCAN at one other k-point lined up the sheet and the film's middle by the potentials at their atoms. The insulator's edges are medians over 6 cells of the glass alone, which PET-MAD quenched and r²SCAN relaxed. They are from PBE0 with 1/ε∞ of exact exchange, in one snapshot of PET-MAD's zero-point and 300 K vibrations. The sheet is cut from the 2H crystal, as r²SCAN+rVV10 relaxes that. Its edges are the free sheet's in HSE06, each moved as spin–orbit coupling moves r²SCAN's. The code is our DFT code, but for the crystal, the spin–orbit shifts and the glass's ε∞, which are VASP's.", "check_against_measurements": {"summary": "This method failed its check, against 20 barriers for holes by photoemission on MoS₂ and WS₂ of one or more layers. A change of insulator was 1.31 eV off (root mean square), where 0.5 was allowed and predicting no change gives 1.28. The values were 1.0 eV off, and the worst, one each of TiO₂ and ZnO, 2.5 eV. Three changes of channel on silica were 0.95 eV off, against 0.57. Six conduction edges by internal photoemission were from 0.4 eV too low to 1.4 eV too high. These figures are from before hydrogen was tethered to the anions in the melt. The channel's gap, which the barrier for electrons subtracts, is unchecked, as are the density, the permittivity and the bonds.", "properties": {}}, "known_limit": "Where our DFT code holds a lanthanide's 4f shell in the core, it uses pslibrary's PAW files with an added f projector. That projector was set by agreement with VASP, so a repeat in VASP isn't wholly independent.", "caveats": ["The barriers rest on the dipoles of the film's faces, which the potential and the assumed amount of hydrogen set, and the standard errors leave that out. The potential feels no long-range field, and nothing keeps a film unpolarised. So a stack's barriers are for the film's middle, between faces whose own can differ by 2 eV. An insulator that is grown on a sheet may meet it quite differently, and its screening of the sheet's gap isn't included.", "A stack has a gap if r²SCAN gives it over 0.3 eV at its one k-point. The others are averaged in, and the mean is unsound if they are the majority.", "The learned potential treated Tb as Y. DFT has Tb with its 4f shell in the core, so the edges leave out any 4f levels.", "By our own rule, a cell is partly crystallised if its cations' strongest Bragg peak is over half a perfect crystal's. Glassy ones have 0.15 to 0.4 of it, and some lie between.", "The hybrid's gaps of these glasses can miss those of real films by about 2 eV either way. Silica's is 9.9 eV against a measured 8.9 (Afanas'ev and Stesmans, 2000).", "The quick quench leaves defects in some films, such as molecules of water, or silicon with under four anions."], "against_photoemission": "This very pair wasn't compared. In the check's SiO₂ on monolayer WS₂, the barrier for holes is 0.97 eV above one group's measured value. In the check's SiO₂ on multilayer WS₂, the insulator's conduction edge over the channel's valence edge is 0.59 eV above one group's measured value, and the barrier for holes is 0.85 eV above one group's measured value. This design may miss by another amount.", "this_stack": {"electron_barrier_ev": 2.882, "hole_barrier_ev": 2.412, "r2scan_gap_at_one_k_point_ev": 2.451}, "mean_of_all_stacks": {"electron_barrier_ev": 2.504, "hole_barrier_ev": 2.789, "percent_with_a_gap": 100.0}, "partly_crystallised": false, "strongest_bragg_peak_of_the_cations": 0.193, "closest_pair_across_without_hydrogen": {"atoms": "S–O", "angstrom": 3.01}, "hydrogens_on_no_anion": 0, "oxygens_with_two_or_more_hydrogens": 1, "silicons_with_under_four_anions": 0, "quench_ps": 13.8, "structure_from_learned_potential": {"lattice_angstrom": [[10.97, 0.0, 0.0], [-5.485, 9.5, 0.0], [0.0, 0.0, 25.756]], "sites_fractional": [["W", 0.1675, 0.6633, 0.0713], ["S", 0.8347, 0.3294, 0.0106], ["S", 0.8337, 0.3299, 0.1314], ["W", 0.3323, 0.9946, 0.0708], ["S", 0.0007, 0.6632, 0.0105], ["S", 0.9999, 0.6624, 0.132], ["W", 0.1687, 0.1635, 0.0721], ["S", 0.8342, 0.8308, 0.0108], ["S", 0.8337, 0.8293, 0.1322], ["W", 0.3347, 0.497, 0.0714], ["S", 0.0022, 0.1638, 0.0125], ["S", 0.0007, 0.1636, 0.1324], ["W", 0.5002, 0.8293, 0.0717], ["S", 0.1671, 0.4962, 0.0108], ["S", 0.1677, 0.497, 0.1321], ["W", 0.5009, 0.3312, 0.0706], ["S", 0.1664, 0.9967, 0.0108], ["S", 0.1674, 0.9957, 0.1324], ["W", 0.6674, 0.6632, 0.0712], ["S", 0.3336, 0.3299, 0.0107], ["S", 0.3359, 0.331, 0.1321], ["W", 0.8335, 0.9958, 0.072], ["S", 0.5011, 0.6637, 0.0107], ["S", 0.5012, 0.6632, 0.1322], ["W", 0.6677, 0.1624, 0.0708], ["S", 0.3342, 0.8291, 0.0105], ["S", 0.3334, 0.8299, 0.132], ["W", 0.8339, 0.4965, 0.071], ["S", 0.5009, 0.163, 0.0103], ["S", 0.499, 0.1626, 0.1297], ["W", 0.0003, 0.8295, 0.0715], ["S", 0.6682, 0.4972, 0.0101], ["S", 0.6673, 0.4962, 0.1316], ["W", 0.0013, 0.3305, 0.0717], ["S", 0.6674, 0.9956, 0.0112], ["S", 0.6669, 0.9971, 0.1325], ["Si", 0.5171, 0.0912, 0.7242], ["Si", 0.3106, 0.3892, 0.3669], ["O", 0.2562, 0.025, 0.5496], ["O", 0.83, 0.8942, 0.7177], ["O", 0.8002, 0.9152, 0.3449], ["O", 0.5245, 0.0029, 0.576], ["O", 0.789, 0.2441, 0.6499], ["O", 0.6003, 0.2424, 0.7504], ["O", 0.6448, 0.2755, 0.2328], ["Tb", 0.9426, 0.6443, 0.5161], ["O", 0.9791, 0.2371, 0.8357], ["O", 0.8899, 0.9774, 0.8184], ["O", 0.362, 0.3092, 0.6804], ["Si", 0.5008, 0.3992, 0.6462], ["O", 0.197, 0.0303, 0.6528], ["Si", 0.5641, 0.5751, 0.2923], ["O", 0.8515, 0.3505, 0.351], ["O", 0.3296, 0.6785, 0.6161], ["O", 0.8789, 0.4981, 0.5892], ["Tb", 0.9262, 0.1711, 0.3467], ["Si", 0.3569, 0.5594, 0.6415], ["O", 0.0718, 0.0925, 0.3981], ["Tb", 0.2307, 0.1988, 0.5948], ["O", 0.5806, 0.2709, 0.3255], ["O", 0.1304, 0.6163, 0.5148], ["O", 0.0696, 0.1942, 0.7405], ["O", 0.0453, 0.8574, 0.4826], ["O", 0.1391, 0.4558, 0.7751], ["O", 0.8464, 0.0588, 0.912], ["O", 0.5352, 0.5884, 0.4937], ["Tb", 0.8556, 0.1097, 0.6838], ["O", 0.6914, 0.916, 0.6333], ["O", 0.0958, 0.726, 0.6054], ["O", 0.9255, 0.5464, 0.7814], ["Si", 0.5321, 0.7338, 0.4902], ["O", 0.7266, 0.6438, 0.3149], ["O", 0.3985, 0.2623, 0.7913], ["O", 0.6867, 0.2628, 0.5122], ["Tb", 0.8947, 0.9226, 0.4402], ["O", 0.8104, 0.1061, 0.268], ["O", 0.8837, 0.6539, 0.6791], ["O", 0.3221, 0.2474, 0.3609], ["Tb", 0.2085, 0.9257, 0.2815], ["O", 0.2958, 0.8774, 0.4778], ["O", 0.9826, 0.8761, 0.2864], ["Tb", 0.2303, 0.1329, 0.7262], ["Si", 0.6845, 0.2377, 0.3578], ["O", 0.0603, 0.4968, 0.6809], ["O", 0.3378, 0.4256, 0.4295], ["Tb", 0.1001, 0.5044, 0.5936], ["O", 0.2376, 0.7207, 0.7351], ["O", 0.9087, 0.7693, 0.3842], ["O", 0.1339, 0.8163, 0.8045], ["O", 0.2717, 0.0979, 0.4506], ["Si", 0.224, 0.0967, 0.3901], ["Si", 0.2796, 0.8407, 0.7782], ["O", 0.8551, 0.7192, 0.5849], ["Si", 0.9627, 0.6859, 0.8112], ["O", 0.1484, 0.3527, 0.3617], ["Tb", 0.1063, 0.2822, 0.4626], ["Si", 0.9385, 0.1439, 0.5536], ["Si", 0.9307, 0.6491, 0.6213], ["O", 0.3667, 0.1409, 0.2569], ["O", 0.005, 0.0821, 0.5108], ["O", 0.6335, 0.8032, 0.7875], ["O", 0.4387, 0.5192, 0.3373], ["Tb", 0.6421, 0.2513, 0.5999], ["O", 0.4838, 0.0889, 0.6636], ["Si", 0.5174, 0.2743, 0.2679], ["O", 0.3914, 0.8671, 0.2822], ["O", 0.9426, 0.6636, 0.8741], ["Si", 0.5782, 0.9165, 0.7942], ["Tb", 0.614, 0.9117, 0.2938], ["Si", 0.2156, 0.9667, 0.4912], ["O", 0.2241, 0.9718, 0.3602], ["Si", 0.8019, 0.8488, 0.7784], ["Si", 0.8591, 0.8063, 0.3282], ["O", 0.9872, 0.131, 0.6113], ["O", 0.0746, 0.6746, 0.2985], ["O", 0.6641, 0.0795, 0.3586], ["O", 0.8769, 0.2558, 0.7475], ["O", 0.2424, 0.4151, 0.6129], ["O", 0.6396, 0.2419, 0.4188], ["O", 0.5287, 0.3624, 0.4714], ["O", 0.6883, 0.0353, 0.8345], ["Si", 0.4255, 0.4234, 0.4817], ["Si", 0.1859, 0.5553, 0.7235], ["O", 0.6495, 0.4207, 0.6634], ["Tb", 0.8198, 0.4128, 0.7153], ["O", 0.5282, 0.4298, 0.2617], ["O", 0.3276, 0.5564, 0.7035], ["O", 0.8525, 0.7376, 0.7906], ["Si", 0.2364, 0.7089, 0.4677], ["Si", 0.022, 0.2895, 0.7753], ["O", 0.4699, 0.3171, 0.591], ["O", 0.4131, 0.8515, 0.8122], ["Si", 0.6693, 0.3531, 0.4664], ["O", 0.1396, 0.6492, 0.4169], ["O", 0.5146, 0.5631, 0.6397], ["Tb", 0.7423, 0.7426, 0.6523], ["O", 0.3503, 0.9977, 0.75], ["O", 0.8095, 0.5031, 0.4539], ["O", 0.2899, 0.3306, 0.5169], ["O", 0.3796, 0.6986, 0.4677], ["O", 0.7655, 0.0556, 0.5443], ["Si", 0.8505, 0.0815, 0.8501], ["O", 0.5901, 0.993, 0.7376], ["O", 0.003, 0.3074, 0.5354], ["O", 0.5619, 0.7061, 0.2655], ["Tb", 0.6788, 0.0791, 0.4612], ["Tb", 0.9589, 0.5907, 0.372], ["O", 0.8808, 0.1492, 0.4315], ["Si", 0.6265, 0.9381, 0.5805], ["Tb", 0.3007, 0.9206, 0.6173], ["O", 0.5618, 0.7909, 0.5491], ["O", 0.6588, 0.8576, 0.4561], ["H", 0.6163, 0.2421, 0.1979], ["H", 0.335, 0.7654, 0.2828], ["H", 0.0182, 0.6279, 0.2684], ["H", 0.8005, 0.1745, 0.2475], ["H", 0.9829, 0.7471, 0.8951], ["H", 0.933, 0.1125, 0.9309], ["H", 0.3937, 0.2436, 0.8279], ["H", 0.489, 0.266, 0.7782]]}, "structure_after_r2scan": {"lattice_angstrom": [[10.97, 0.0, 0.0], [-5.485, 9.5, 0.0], [0.0, 0.0, 25.756]], "sites_fractional": [["W", 0.1573, 0.6163, 0.0804], ["S", 0.825, 0.2833, 0.0192], ["S", 0.8253, 0.2834, 0.1408], ["W", 0.3231, 0.948, 0.0801], ["S", 0.9909, 0.6173, 0.0196], ["S", 0.9904, 0.6157, 0.1416], ["W", 0.1587, 0.1168, 0.0813], ["S", 0.825, 0.7844, 0.0197], ["S", 0.8232, 0.7824, 0.142], ["W", 0.3243, 0.4498, 0.0803], ["S", 0.9922, 0.1161, 0.0207], ["S", 0.9916, 0.117, 0.142], ["W", 0.4905, 0.7829, 0.0806], ["S", 0.1575, 0.4498, 0.0194], ["S", 0.158, 0.45, 0.1415], ["W", 0.4912, 0.284, 0.0799], ["S", 0.1566, 0.9495, 0.02], ["S", 0.158, 0.9489, 0.1422], ["W", 0.6576, 0.6171, 0.0801], ["S", 0.3236, 0.2827, 0.0195], ["S", 0.3258, 0.2846, 0.1416], ["W", 0.8241, 0.9496, 0.0812], ["S", 0.4906, 0.6169, 0.0193], ["S", 0.4907, 0.6159, 0.1412], ["W", 0.6582, 0.1161, 0.0799], ["S", 0.324, 0.7822, 0.0193], ["S", 0.3234, 0.7822, 0.1415], ["W", 0.8241, 0.4498, 0.0801], ["S", 0.4906, 0.1158, 0.0191], ["S", 0.4894, 0.1146, 0.1394], ["W", 0.9903, 0.783, 0.081], ["S", 0.658, 0.4505, 0.0189], ["S", 0.658, 0.4514, 0.1405], ["W", 0.9916, 0.2834, 0.0805], ["S", 0.6578, 0.9489, 0.0197], ["S", 0.6566, 0.9497, 0.142], ["Si", 0.5218, 0.1068, 0.7204], ["Si", 0.313, 0.3985, 0.3643], ["O", 0.2671, 0.0416, 0.5467], ["O", 0.8332, 0.911, 0.7188], ["O", 0.8012, 0.9253, 0.3424], ["O", 0.5312, 0.0132, 0.5725], ["O", 0.7954, 0.2633, 0.6457], ["O", 0.6053, 0.2612, 0.7439], ["O", 0.6473, 0.2808, 0.2337], ["Tb", 0.9406, 0.6576, 0.5139], ["O", 0.982, 0.2566, 0.8324], ["O", 0.8911, 0.9935, 0.8211], ["O", 0.3566, 0.3243, 0.6745], ["Si", 0.5021, 0.4262, 0.6448], ["O", 0.2045, 0.0425, 0.6501], ["Si", 0.5666, 0.5852, 0.2898], ["O", 0.855, 0.3597, 0.3483], ["O", 0.3226, 0.6991, 0.6119], ["O", 0.8712, 0.5105, 0.5889], ["Tb", 0.929, 0.1801, 0.3436], ["Si", 0.3533, 0.58, 0.6356], ["O", 0.0743, 0.1016, 0.3955], ["Tb", 0.2373, 0.2128, 0.5927], ["O", 0.5834, 0.2867, 0.3255], ["O", 0.1234, 0.6197, 0.5097], ["O", 0.0702, 0.209, 0.7379], ["O", 0.05, 0.8714, 0.4811], ["O", 0.1431, 0.4728, 0.7713], ["O", 0.8507, 0.0925, 0.9122], ["O", 0.5389, 0.5969, 0.491], ["Tb", 0.857, 0.1222, 0.681], ["O", 0.692, 0.9237, 0.632], ["O", 0.092, 0.7388, 0.5957], ["O", 0.9332, 0.5656, 0.7795], ["Si", 0.5315, 0.7403, 0.4878], ["O", 0.7276, 0.6535, 0.3134], ["O", 0.4073, 0.2854, 0.7845], ["O", 0.6934, 0.2727, 0.509], ["Tb", 0.8961, 0.9341, 0.4385], ["O", 0.8172, 0.1165, 0.2638], ["O", 0.9066, 0.6794, 0.678], ["O", 0.3224, 0.2557, 0.3572], ["Tb", 0.2086, 0.9333, 0.2775], ["O", 0.2975, 0.8849, 0.4769], ["O", 0.9821, 0.8841, 0.284], ["Tb", 0.2318, 0.1467, 0.7231], ["Si", 0.6877, 0.2481, 0.355], ["O", 0.0615, 0.5155, 0.678], ["O", 0.3433, 0.4332, 0.4268], ["Tb", 0.0886, 0.5092, 0.5898], ["O", 0.2412, 0.7392, 0.7323], ["O", 0.9107, 0.7803, 0.3823], ["O", 0.1387, 0.8363, 0.8014], ["O", 0.2771, 0.1072, 0.4469], ["Si", 0.2257, 0.1052, 0.3868], ["Si", 0.2838, 0.8593, 0.7754], ["O", 0.85, 0.7329, 0.585], ["Si", 0.9688, 0.7044, 0.8093], ["O", 0.1508, 0.3632, 0.3607], ["Tb", 0.11, 0.2942, 0.4597], ["Si", 0.9426, 0.1534, 0.5511], ["Si", 0.9333, 0.6672, 0.6184], ["O", 0.3705, 0.1522, 0.2552], ["O", 0.0123, 0.0947, 0.5087], ["O", 0.6368, 0.821, 0.7881], ["O", 0.4397, 0.5275, 0.334], ["Tb", 0.641, 0.2549, 0.5948], ["O", 0.4889, 0.1005, 0.6597], ["Si", 0.5203, 0.2856, 0.2675], ["O", 0.3949, 0.8789, 0.2761], ["O", 0.952, 0.6813, 0.8723], ["Si", 0.582, 0.9351, 0.7928], ["Tb", 0.6178, 0.924, 0.2891], ["Si", 0.2209, 0.9789, 0.4889], ["O", 0.2248, 0.9797, 0.3565], ["Si", 0.8058, 0.8676, 0.7796], ["Si", 0.8597, 0.816, 0.3264], ["O", 0.9928, 0.1458, 0.6091], ["O", 0.0781, 0.6823, 0.2936], ["O", 0.6663, 0.0898, 0.3542], ["O", 0.8796, 0.2747, 0.7439], ["O", 0.2409, 0.4342, 0.6073], ["O", 0.6446, 0.2501, 0.4163], ["O", 0.5327, 0.3694, 0.4695], ["O", 0.6915, 0.056, 0.8328], ["Si", 0.4302, 0.4317, 0.4791], ["Si", 0.1878, 0.5736, 0.72], ["O", 0.6525, 0.4821, 0.671], ["Tb", 0.8253, 0.4364, 0.712], ["O", 0.5333, 0.4407, 0.259], ["O", 0.3283, 0.5761, 0.6981], ["O", 0.856, 0.7552, 0.7909], ["Si", 0.2359, 0.7164, 0.4649], ["Si", 0.0237, 0.3068, 0.7718], ["O", 0.4877, 0.3401, 0.5917], ["O", 0.4164, 0.8697, 0.8099], ["Si", 0.6743, 0.3625, 0.4632], ["O", 0.1468, 0.6642, 0.4121], ["O", 0.5079, 0.5834, 0.6329], ["Tb", 0.7381, 0.7402, 0.6571], ["O", 0.3565, 0.0158, 0.7469], ["O", 0.8121, 0.5131, 0.4503], ["O", 0.2949, 0.3397, 0.5145], ["O", 0.3772, 0.7022, 0.4662], ["O", 0.7697, 0.0611, 0.5419], ["Si", 0.8535, 0.1037, 0.8495], ["O", 0.5957, 0.0102, 0.7357], ["O", 0.0011, 0.3153, 0.5319], ["O", 0.5648, 0.7152, 0.262], ["Tb", 0.6778, 0.0844, 0.4593], ["Tb", 0.9631, 0.6022, 0.3681], ["O", 0.8807, 0.1524, 0.4291], ["Si", 0.6304, 0.9444, 0.5783], ["Tb", 0.3041, 0.9256, 0.6131], ["O", 0.5606, 0.7977, 0.5466], ["O", 0.6568, 0.8638, 0.4532], ["H", 0.6082, 0.2155, 0.2052], ["H", 0.3399, 0.7771, 0.2739], ["H", 0.0252, 0.6323, 0.2632], ["H", 0.8139, 0.1874, 0.2425], ["H", 0.9723, 0.7625, 0.8926], ["H", 0.9395, 0.1452, 0.9297], ["H", 0.4142, 0.3046, 0.8211], ["H", 0.4985, 0.2894, 0.7727]]}, "definitions": "The barrier for holes is the channel's valence edge less the insulator's, and that for electrons is the insulator's conduction edge less the channel's. By our own rule, the glass's valence edge passes over one filled level for every 20 anions, which in oxides usually puts it 0.2 to 0.7 eV under the highest, and with nitrogen can put it further. Its conduction edge passes over up to as many empty levels that are spread over fewer than ten atoms.", "run_times": ["r²SCAN and HSE06 on the channel in our DFT code, 2 runs (3 to 12 atoms): 22 to 28 s each on 16 vCPUs (AMD EPYC, Intel Xeon).", "melt, quench and vibrations of the glass with PET-MAD, 6 runs (112 atoms): 1,760 to 2,272 s each on 4 vCPUs (AMD EPYC, Intel Xeon).", "r²SCAN relaxation of the glass in our DFT code, 6 runs (112 atoms): 105 to 449 s each on 16 vCPUs (AMD EPYC, Intel Xeon).", "levels of the glass in our DFT code, once with HSE06 and twice with dielectric-dependent PBE0, 6 runs (112 atoms): 232 to 529 s each on 16 vCPUs (AMD EPYC, Intel Xeon).", "melt and quench of the film with PET-MAD, 16 runs (124 atoms): 1,040 to 4,933 s each on 4 vCPUs (AMD EPYC, Intel Xeon).", "relaxation of the sheet on the film with PET-MAD and D3, 16 runs (160 atoms): 317 to 821 s each on 4 vCPUs (AMD EPYC, Intel Xeon).", "r²SCAN+rVV10 relaxation of the stack in our DFT code, 16 runs (160 atoms): 62 to 259 s each on 16 vCPUs (AMD EPYC, Intel Xeon)."]}